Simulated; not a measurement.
{"formula": "FeP4", "space_group": "P2_1/c", "property": "point defect", "of": {"defect": "Fe vacancy", "site": ["Fe", "4e", 0.1426, 0.1695, 0.3812]}, "method": {"name": "HSE06 supercell at one k-point, with the atoms held where r²SCAN left them after a search in PBEsol, and corrected for its size", "program": "VASP 6.6.1, with our DFT code for the band gap and the permittivities, and pydefect 0.10.1 for the correction", "known_error": "This sort of defect wasn't checked systematically, but donors' levels deeper than 0.1 eV were 0.3 eV from measured ones on average, and anion vacancies' 0.5 eV."}, "notes": ["The remaining notes are on the crystal's structure and ground state.", "A real form can lie above another if it is made at high pressure or temperature. DFT can also misrank two forms, as r²SCAN puts rutile above anatase, and hcp Co above bcc.", "r²SCAN puts the magnetic metals Cr, Fe and Co too low in energy beside many of their compounds, so one that has been made can seem unstable, most of all where that element is among its competing phases.", "The gap in r²SCAN is typically 20 to 30% too narrow, by our tests."], "caution": "Some of these results are doubtful; see the notes after them.", "values": {}, "structure": {"cell": {"a": 4.615, "b": 13.641, "c": 6.997, "beta": 101.57}, "sites": [["Fe", "2a", 0, 0, 0], ["Fe", "4e", 0.1426, 0.1695, 0.3812], ["P", "4e", 0.0725, 0.7249, 0.8644], ["P", "4e", 0.1961, 0.5535, 0.2506], ["P", "4e", 0.2636, 0.6129, 0.6953], ["P", "4e", 0.3455, 0.1072, 0.1465], ["P", "4e", 0.3686, 0.056, 0.5706], ["P", "4e", 0.4927, 0.2195, 0.9686]], "relaxed_in": "r²SCAN", "starting_structure": "a calculated one from the Materials Project"}, "ground_state": {"method": "r²SCAN", "program": "our DFT code", "energy_above_hull_meV_per_atom": 6, "magnetic_order": "none"}, "notes_on_the_results": {"notes": ["Charges from +2 to −2 were calculated, in a supercell of 120 atoms whose images lie 10.4 Å apart. There, at one mean-value k-point, away from Γ, VASP relaxed 14 defect structures with PBEsol, and then, with r²SCAN, the best at each charge that the defect held. A relaxation stops, often at its first step in the second functional, once it is predicted to gain under 4 meV more in the first or 8 meV in the second, and that gain is counted. One that runs out of steps may have up to 50 meV left. The size correction (after Kumagai and Oba) uses a static permittivity of 19 to 21 by axis. Of two sites it is on the one that is lowest at a charge of 0, by 0.43 eV in PBEsol. Its other charges were started only there, and on another site its levels may differ.", "VASP then ran HSE06 on four of the defect's structures and on the perfect cell, with the atoms held. Those are the states that were stable in r²SCAN or might become so, and the hybrid hasn't tested any other charge. The valence-band top is the perfect cell's highest level, moved by r²SCAN's step from its k-point to the true top, and the gap of 2.0 eV is HSE06's by our DFT code.", "Its levels in HSE06 aren't settled, since not every run finished soundly.", "Counting from the valence-band top, the study from r²SCAN's energies, in the same gap, has (+1/−1) at 0.24 eV; (−1/−2) at 1.39 eV. Not all of that study's levels are settled.", "These further numbers aren't settled. By HSE06's own states, at +1, 0 and −2, (+1/0) lies 0.41 eV above the valence-band top, and (0/−2) lies 0.88 eV below the conduction-band bottom.", "The remaining notes are on the crystal's structure and ground state.", "The crystal lies 6 meV per atom above another structure of this formula, a measured one (COD 1539808) in space group C2/c."]}, "run_times": {"this_property": ["Our DFT code, r²SCAN single point (30 atoms, 20 k-points): 12 s on 4 vCPUs (Intel Xeon 6975P-C).", "Our DFT code, HSE06 single point with band energies (30 atoms, 36 k-points, bands at 7 k-points): 5.0 min on 32 vCPUs (AMD EPYC).", "Our DFT code, r²SCAN single point with band energies (30 atoms, 56 k-points, bands at 4 k-points): 18 s on 4 vCPUs (AMD EPYC).", "Our DFT code, r²SCAN DFPT Γ-point phonons, permittivity and Born charges with their ground state (30 atoms, 56 k-points, further k-points of its own for the field's response): 2.9 min on 16 vCPUs (AMD EPYC).", "pydefect, finite-size charge corrections, 15 runs: 2 to 4 s each on 4 vCPUs, summing to 42 s.", "Its runs, timed or not, include those on the perfect crystal, and the semilocal search for the defect's structures."]}}